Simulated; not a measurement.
{"formula": "Sr2OSe", "space_group": "P4/nmm", "property": "electronic permittivity and Born charges", "method": {"name": "HSE06 perturbation theory, with the ions held, on the structure from r²SCAN+rVV10", "program": "dft", "known_error": "In our tests of HSE06 on 19 crystals without moments, the electronic permittivity was typically 2% from the measured one, and at worst 35% too low."}, "notes": ["The indices and the reflectance, at normal incidence, hold well below the gap and above the vibrations, and the polarisability is by Clausius and Mossotti's relation. A single permittivity is a mean over directions, and the single index and the reflectance follow from the mean electronic permittivity. The principal indices are listed lowest first, and the birefringence is their spread.", "Tensors have x along a and y in the plane of a and b, and a Born tensor is that of the atom at its site's listed position, with a row for each direction of the field. An element's sites are numbered in the structure's order.", "The structure's stability wasn't tested in HSE06.", "The remaining notes are on the crystal's structure and ground state.", "The gap in r²SCAN+rVV10 is typically 20 to 30% too narrow, by our tests."], "values": {"electronic_permittivity": 4.23, "refractive_index": 2.06, "principal_refractive_indices": [2.02, 2.074, 2.074], "birefringence": 0.055, "reflectance_below_the_gap": 0.119, "electronic_polarisability_Å3_per_formula_unit": 12.1, "electronic_permittivity_tensor": [[4.3, 0, 0], [0, 4.3, 0], [0, 0, 4.08]], "born_charges_e": [{"site": "Sr1", "mean": 2.61, "tensor": [[2.66, 0, 0], [0, 2.66, 0], [0, 0, 2.52]]}, {"site": "Sr2", "mean": 2.34, "tensor": [[2.33, 0, 0], [0, 2.33, 0], [0, 0, 2.34]]}, {"site": "O", "mean": -2.7, "tensor": [[-2.63, 0, 0], [0, -2.63, 0], [0, 0, -2.85]]}, {"site": "Se", "mean": -2.25, "tensor": [[-2.36, 0, 0], [0, -2.36, 0], [0, 0, -2.01]]}]}, "structure": {"origin_choice": 2, "cell": {"a": 4.622, "c": 9.151}, "sites": [["Sr", "2a", 0.75, 0.25, 0], ["Sr", "2c", 0.25, 0.25, 0.3432], ["O", "2c", 0.25, 0.25, 0.0884], ["Se", "2c", 0.25, 0.25, 0.6902]], "relaxed_in": "r²SCAN+rVV10", "starting_structure": "a calculated one from the Alexandria database"}, "ground_state": {"method": "r²SCAN+rVV10", "program": "dft", "energy_above_hull_meV_per_atom": 71, "magnetic_order": "none"}, "run_times": {"this_property": ["HSE06 single point (8 atoms, 32 k-points): 5 s on 16 vCPUs (AMD EPYC).", "HSE06 DFPT permittivity and Born charges with their ground state (8 atoms, 32 k-points, 256-point k-mesh for the field's response in a reduced basis, 600-point k-mesh for the sum of the electric susceptibility, 18-point k-mesh for the exact exchange in that response): 8.0 min on 16 vCPUs (AMD EPYC).", "Together these used 2.2 vCPU-hours."]}}